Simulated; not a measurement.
{"material": "amorphous Y₀.₇La₀.₃O₁.₅ on GaN", "family": "amorphous insulators on GaN and silicon carbide", "design": {"channel": "GaN", "host": "Y", "guest": "La", "share": 0.3, "nitrogen": 0}, "what": "one periodic stack of amorphous Y₀.₇La₀.₃O₁.₅ and GaN(0001), with two interfaces", "formula": "Ga120La12Y28H18N120O69", "method": "Quenched from the melt with the learned potential PET-MAD, and partly relaxed in r²SCAN with the channel's inner planes held. The barriers use this stack's line-up, HSE06 edges for the channel, and dielectric-dependent PBE0 edges for the vibrating glass. The channel is two mirrored halves, whose backs are capped with hydrogen and face each other across a gap.", "check_against_measurements": {"summary": "Barriers for holes were compared with 18 photoemission values from three groups, mostly of simple oxides on GaN. A change of insulator within one group's values was 0.63 eV off, against 1.03 eV for predicting no change, but among the metal oxides alone it was hardly better than predicting no change. Barriers for electrons failed the same check (1.6 eV off, no better than no change), and oxynitrides, the interface's own dipole and the other properties are unchecked.", "properties": {"barrier for holes": {"bar": "missed, with an error in a change of 0.63 eV, where 0.5 was allowed and predicting no change gives 1.03", "least_change_taken_as_resolved": "0.65 eV"}}, "failed": {"barrier for electrons": "an error in a change of 1.63 eV, against a bar of 0.50 and 1.60 for predicting no change"}}, "known_limit": "Against 12 measured cases on GaN and SiC, ten of this method's conduction edges were within about 0.8 eV, as often high as low. MgO's was about 3 eV too low, and that of an oxide of Al and Ti 1.5 eV too high. So a change in the barrier for electrons between insulators was no better than predicting none.", "caveats": ["By our own rule, a cell is partly crystallised if its cations' strongest Bragg peak is over half a perfect crystal's. Glassy ones have 0.15 to 0.4 of it, and some lie between.", "The hybrid's gaps of these glasses can miss those of real films by about 2 eV either way. Silica's is 9.9 eV against a measured 8.9 (Afanas'ev and Stesmans, 2000), and MgO's barriers on GaN are 2.3 eV for holes and 0.1 for electrons, against a measured 1.2 and 2.8 (Supardan and colleagues, 2019)."], "quench_ps": 13.8, "partly_crystallised": false, "strongest_bragg_peak_of_the_cations": 0.489, "barriers_ev": {"electrons": 1.133, "holes": 1.145}, "r2scan_gap_at_one_k_point_ev": 2.385, "largest_force_left_ev_angstrom": 0.298, "structure_from_learned_potential": {"lattice_angstrom": [[9.567, 5.524, 0.0], [-9.567, 5.524, 0.0], [0.0, 0.0, 48.19]], "sites_fractional": [["Ga", 0.9947, 0.4941, 0.581], ["Ga", 0.172, 0.833, 0.5821], ["Ga", 0.9964, 0.999, 0.582], ["Ga", 0.1713, 0.3404, 0.5842], ["Ga", 0.3317, 0.6678, 0.5735], ["Ga", 0.3263, 0.164, 0.5839], ["Ga", 0.5011, 0.5085, 0.5844], ["Ga", 0.6653, 0.8323, 0.5861], ["Ga", 0.5023, 0.0073, 0.5836], ["Ga", 0.6665, 0.3355, 0.5758], ["Ga", 0.8384, 0.672, 0.5828], ["Ga", 0.8383, 0.1663, 0.5821], ["N", 0.1617, 0.662, 0.5673], ["N", 0.3359, 0.0039, 0.569], ["N", 0.1652, 0.1705, 0.5696], ["N", 0.3366, 0.5025, 0.5677], ["N", 0.5006, 0.8379, 0.5699], ["N", 0.4969, 0.3356, 0.5708], ["N", 0.669, 0.6699, 0.57], ["N", 0.8261, 0.9949, 0.5686], ["N", 0.6704, 0.1698, 0.5686], ["N", 0.8319, 0.5027, 0.5678], ["N", 0.0058, 0.8345, 0.5687], ["N", 0.0033, 0.3328, 0.5683], ["Ga", 0.1642, 0.6664, 0.527], ["Ga", 0.3337, 0.0008, 0.5287], ["Ga", 0.1659, 0.167, 0.5291], ["Ga", 0.3332, 0.4977, 0.5274], ["Ga", 0.5035, 0.8365, 0.5282], ["Ga", 0.4976, 0.3335, 0.5286], ["Ga", 0.6672, 0.6678, 0.5294], ["Ga", 0.8322, 0.9987, 0.5287], ["Ga", 0.6676, 0.1658, 0.5278], ["Ga", 0.8343, 0.502, 0.5274], ["Ga", 0.0007, 0.8337, 0.5286], ["Ga", 0.0009, 0.3327, 0.5284], ["N", 0.0, 0.5, 0.515], ["N", 0.1667, 0.8333, 0.515], ["N", 0.0, 0.0, 0.515], ["N", 0.1667, 0.3333, 0.515], ["N", 0.3333, 0.6667, 0.515], ["N", 0.3333, 0.1667, 0.515], ["N", 0.5, 0.5, 0.515], ["N", 0.6667, 0.8333, 0.515], ["N", 0.5, 0.0, 0.515], ["N", 0.6667, 0.3333, 0.515], ["N", 0.8333, 0.6667, 0.515], ["N", 0.8333, 0.1667, 0.515], ["Ga", 0.0, 0.5, 0.4744], ["Ga", 0.1667, 0.8333, 0.4744], ["Ga", 0.0, 0.0, 0.4744], ["Ga", 0.1667, 0.3333, 0.4744], ["Ga", 0.3333, 0.6667, 0.4744], ["Ga", 0.3333, 0.1667, 0.4744], ["Ga", 0.5, 0.5, 0.4744], ["Ga", 0.6667, 0.8333, 0.4744], ["Ga", 0.5, 0.0, 0.4744], ["Ga", 0.6667, 0.3333, 0.4744], ["Ga", 0.8333, 0.6667, 0.4744], ["Ga", 0.8333, 0.1667, 0.4744], ["N", 0.1667, 0.6667, 0.4612], ["N", 0.3333, 1.0, 0.4612], ["N", 0.1667, 0.1667, 0.4612], ["N", 0.3333, 0.5, 0.4612], ["N", 0.5, 0.8333, 0.4612], ["N", 0.5, 0.3333, 0.4612], ["N", 0.6667, 0.6667, 0.4612], ["N", 0.8333, 1.0, 0.4612], ["N", 0.6667, 0.1667, 0.4612], ["N", 0.8333, 0.5, 0.4612], ["N", 0.0, 0.8333, 0.4612], ["N", 1.0, 0.3333, 0.4612], ["Ga", 0.1667, 0.6667, 0.4205], ["Ga", 0.3333, 1.0, 0.4205], ["Ga", 0.1667, 0.1667, 0.4205], ["Ga", 0.3333, 0.5, 0.4205], ["Ga", 0.5, 0.8333, 0.4205], ["Ga", 0.5, 0.3333, 0.4205], ["Ga", 0.6667, 0.6667, 0.4205], ["Ga", 0.8333, 1.0, 0.4205], ["Ga", 0.6667, 0.1667, 0.4205], ["Ga", 0.8333, 0.5, 0.4205], ["Ga", 0.0, 0.8333, 0.4205], ["Ga", 1.0, 0.3333, 0.4205], ["N", 0.0, 0.5, 0.4073], ["N", 0.1667, 0.8333, 0.4073], ["N", 0.0, 0.0, 0.4073], ["N", 0.1667, 0.3333, 0.4073], ["N", 0.3333, 0.6667, 0.4073], ["N", 0.3333, 0.1667, 0.4073], ["N", 0.5, 0.5, 0.4073], ["N", 0.6667, 0.8333, 0.4073], ["N", 0.5, 0.0, 0.4073], ["N", 0.6667, 0.3333, 0.4073], ["N", 0.8333, 0.6667, 0.4073], ["N", 0.8333, 0.1667, 0.4073], ["Ga", 0.0, 0.5, 0.3666], ["Ga", 0.1667, 0.8333, 0.3666], ["Ga", 0.0, 0.0, 0.3666], ["Ga", 0.1667, 0.3333, 0.3666], ["Ga", 0.3333, 0.6667, 0.3666], ["Ga", 0.3333, 0.1667, 0.3666], ["Ga", 0.5, 0.5, 0.3666], ["Ga", 0.6667, 0.8333, 0.3666], ["Ga", 0.5, 0.0, 0.3666], ["Ga", 0.6667, 0.3333, 0.3666], ["Ga", 0.8333, 0.6667, 0.3666], ["Ga", 0.8333, 0.1667, 0.3666], ["N", 0.1667, 0.6667, 0.3534], ["N", 0.3333, 1.0, 0.3534], ["N", 0.1667, 0.1667, 0.3534], ["N", 0.3333, 0.5, 0.3534], ["N", 0.5, 0.8333, 0.3534], ["N", 0.5, 0.3333, 0.3534], ["N", 0.6667, 0.6667, 0.3534], ["N", 0.8333, 1.0, 0.3534], ["N", 0.6667, 0.1667, 0.3534], ["N", 0.8333, 0.5, 0.3534], ["N", 0.0, 0.8333, 0.3534], ["N", 1.0, 0.3333, 0.3534], ["H", 0.3333, 1.0, 0.3322], ["H", 0.1667, 0.1667, 0.3322], ["H", 0.3333, 0.5, 0.3322], ["H", 0.5, 0.8333, 0.3322], ["H", 0.6667, 0.6667, 0.3322], ["H", 0.6667, 0.1667, 0.3322], ["H", 0.8333, 0.5, 0.3322], ["H", 0.0, 0.8333, 0.3322], ["H", 1.0, 0.3333, 0.3322], ["Ga", 0.0008, 0.4938, 0.9995], ["Ga", 0.171, 0.828, 0.9988], ["Ga", 0.9943, 0.9932, 0.9973], ["Ga", 0.17, 0.3293, 0.9966], ["Ga", 0.3348, 0.6618, 0.9999], ["Ga", 0.3323, 0.159, 0.0067], ["Ga", 0.5011, 0.4974, 0.999], ["Ga", 0.6638, 0.8343, 0.9992], ["Ga", 0.5004, 0.0085, 0.9992], ["Ga", 0.6702, 0.3284, 0.9991], ["Ga", 0.8321, 0.6629, 0.0069], ["Ga", 0.8339, 0.1618, 0.0007], ["N", 0.1665, 0.6618, 0.0131], ["N", 0.3282, 0.9921, 0.0152], ["N", 0.1627, 0.1583, 0.0123], ["N", 0.3349, 0.4941, 0.0131], ["N", 0.4978, 0.8367, 0.0125], ["N", 0.5009, 0.329, 0.0126], ["N", 0.6656, 0.6659, 0.0134], ["N", 0.8335, 0.9944, 0.0135], ["N", 0.6698, 0.1665, 0.0142], ["N", 0.8343, 0.4969, 0.0138], ["N", 0.0024, 0.8304, 0.0121], ["N", 0.0042, 0.3289, 0.0128], ["Ga", 0.1668, 0.6659, 0.0535], ["Ga", 0.333, 0.9974, 0.0551], ["Ga", 0.1642, 0.1662, 0.0537], ["Ga", 0.3328, 0.4987, 0.0533], ["Ga", 0.4995, 0.8341, 0.0532], ["Ga", 0.5018, 0.3345, 0.0541], ["Ga", 0.6649, 0.6671, 0.0544], ["Ga", 0.8333, 0.9992, 0.0536], ["Ga", 0.667, 0.1663, 0.054], ["Ga", 0.8339, 0.498, 0.0546], ["Ga", 0.0027, 0.8354, 0.0539], ["Ga", 0.0011, 0.3327, 0.0532], ["N", 0.0, 0.5, 0.0672], ["N", 0.1667, 0.8333, 0.0672], ["N", 0.0, 0.0, 0.0672], ["N", 0.1667, 0.3333, 0.0672], ["N", 0.3333, 0.6667, 0.0672], ["N", 0.3333, 0.1667, 0.0672], ["N", 0.5, 0.5, 0.0672], ["N", 0.6667, 0.8333, 0.0672], ["N", 0.5, 0.0, 0.0672], ["N", 0.6667, 0.3333, 0.0672], ["N", 0.8333, 0.6667, 0.0672], ["N", 0.8333, 0.1667, 0.0672], ["Ga", 0.0, 0.5, 0.1078], ["Ga", 0.1667, 0.8333, 0.1078], ["Ga", 0.0, 0.0, 0.1078], ["Ga", 0.1667, 0.3333, 0.1078], ["Ga", 0.3333, 0.6667, 0.1078], ["Ga", 0.3333, 0.1667, 0.1078], ["Ga", 0.5, 0.5, 0.1078], ["Ga", 0.6667, 0.8333, 0.1078], ["Ga", 0.5, 0.0, 0.1078], ["Ga", 0.6667, 0.3333, 0.1078], ["Ga", 0.8333, 0.6667, 0.1078], ["Ga", 0.8333, 0.1667, 0.1078], ["N", 0.1667, 0.6667, 0.1211], ["N", 0.3333, 1.0, 0.1211], ["N", 0.1667, 0.1667, 0.1211], ["N", 0.3333, 0.5, 0.1211], ["N", 0.5, 0.8333, 0.1211], ["N", 0.5, 0.3333, 0.1211], ["N", 0.6667, 0.6667, 0.1211], ["N", 0.8333, 1.0, 0.1211], ["N", 0.6667, 0.1667, 0.1211], ["N", 0.8333, 0.5, 0.1211], ["N", 0.0, 0.8333, 0.1211], ["N", 1.0, 0.3333, 0.1211], ["Ga", 0.1667, 0.6667, 0.1617], ["Ga", 0.3333, 1.0, 0.1617], ["Ga", 0.1667, 0.1667, 0.1617], ["Ga", 0.3333, 0.5, 0.1617], ["Ga", 0.5, 0.8333, 0.1617], ["Ga", 0.5, 0.3333, 0.1617], ["Ga", 0.6667, 0.6667, 0.1617], ["Ga", 0.8333, 1.0, 0.1617], ["Ga", 0.6667, 0.1667, 0.1617], ["Ga", 0.8333, 0.5, 0.1617], ["Ga", 0.0, 0.8333, 0.1617], ["Ga", 1.0, 0.3333, 0.1617], ["N", 0.0, 0.5, 0.175], ["N", 0.1667, 0.8333, 0.175], ["N", 0.0, 0.0, 0.175], ["N", 0.1667, 0.3333, 0.175], ["N", 0.3333, 0.6667, 0.175], ["N", 0.3333, 0.1667, 0.175], ["N", 0.5, 0.5, 0.175], ["N", 0.6667, 0.8333, 0.175], ["N", 0.5, 0.0, 0.175], ["N", 0.6667, 0.3333, 0.175], ["N", 0.8333, 0.6667, 0.175], ["N", 0.8333, 0.1667, 0.175], ["Ga", 0.0, 0.5, 0.2156], ["Ga", 0.1667, 0.8333, 0.2156], ["Ga", 0.0, 0.0, 0.2156], ["Ga", 0.1667, 0.3333, 0.2156], ["Ga", 0.3333, 0.6667, 0.2156], ["Ga", 0.3333, 0.1667, 0.2156], ["Ga", 0.5, 0.5, 0.2156], ["Ga", 0.6667, 0.8333, 0.2156], ["Ga", 0.5, 0.0, 0.2156], ["Ga", 0.6667, 0.3333, 0.2156], ["Ga", 0.8333, 0.6667, 0.2156], ["Ga", 0.8333, 0.1667, 0.2156], ["N", 0.1667, 0.6667, 0.2289], ["N", 0.3333, 1.0, 0.2289], ["N", 0.1667, 0.1667, 0.2289], ["N", 0.3333, 0.5, 0.2289], ["N", 0.5, 0.8333, 0.2289], ["N", 0.5, 0.3333, 0.2289], ["N", 0.6667, 0.6667, 0.2289], ["N", 0.8333, 1.0, 0.2289], ["N", 0.6667, 0.1667, 0.2289], ["N", 0.8333, 0.5, 0.2289], ["N", 0.0, 0.8333, 0.2289], ["N", 1.0, 0.3333, 0.2289], ["H", 0.3333, 1.0, 0.25], ["H", 0.1667, 0.1667, 0.25], ["H", 0.3333, 0.5, 0.25], ["H", 0.5, 0.8333, 0.25], ["H", 0.6667, 0.6667, 0.25], ["H", 0.6667, 0.1667, 0.25], ["H", 0.8333, 0.5, 0.25], ["H", 0.0, 0.8333, 0.25], ["H", 1.0, 0.3333, 0.25], ["Y", 0.3669, 0.3368, 0.6498], ["O", 0.4316, 0.8664, 0.6695], ["O", 0.6499, 0.8279, 0.9616], ["O", 0.3864, 0.1661, 0.6795], ["O", 0.8718, 0.3526, 0.8534], ["O", 0.6746, 0.8096, 0.9036], ["O", 0.8607, 0.6001, 0.6792], ["Y", 0.9669, 0.7523, 0.8141], ["Y", 0.3597, 0.6437, 0.6489], ["Y", 0.6996, 0.1472, 0.7507], ["La", 0.1048, 0.6013, 0.7555], ["O", 0.0728, 0.464, 0.9059], ["Y", 0.0099, 0.3436, 0.6454], ["O", 0.531, 0.7867, 0.8159], ["O", 0.3192, 0.164, 0.7722], ["O", 0.3849, 0.7531, 0.912], ["O", 0.8511, 0.1645, 0.6195], ["Y", 0.4568, 0.7423, 0.7732], ["O", 0.5952, 0.4233, 0.6544], ["Y", 0.1662, 0.6395, 0.9366], ["Y", 0.4192, 0.5199, 0.7242], ["O", 0.8186, 0.8541, 0.6795], ["O", 0.1592, 0.747, 0.7184], ["O", 0.8148, 0.3839, 0.7546], ["La", 0.6878, 0.3591, 0.6855], ["O", 0.837, 0.0982, 0.7256], ["O", 0.4059, 0.4471, 0.909], ["La", 0.8312, 0.3804, 0.8075], ["O", 0.6299, 0.8116, 0.6242], ["O", 0.7356, 0.3909, 0.9032], ["O", 0.726, 0.0178, 0.855], ["O", 0.907, 0.6736, 0.8547], ["O", 0.3102, 0.1535, 0.622], ["O", 0.191, 0.2523, 0.8721], ["O", 0.8175, 0.834, 0.8219], ["O", 0.6391, 0.1, 0.9142], ["O", 0.5687, 0.6157, 0.7635], ["Y", 0.0897, 0.9101, 0.9304], ["Y", 0.6933, 0.6516, 0.6485], ["La", 0.6314, 0.1859, 0.8717], ["O", 0.12, 0.8741, 0.6655], ["O", 0.97, 0.9623, 0.9594], ["Y", 0.9982, 0.7886, 0.7051], ["O", 0.5849, 0.6248, 0.8579], ["La", 0.5068, 0.8118, 0.8691], ["O", 0.3191, 0.8266, 0.7666], ["O", 0.1512, 0.5633, 0.662], ["O", 0.4211, 0.5381, 0.678], ["O", 0.8189, 0.1434, 0.9634], ["Y", 0.051, 0.1945, 0.712], ["Y", 0.0264, 0.0031, 0.6579], ["O", 0.8064, 0.2468, 0.6717], ["Y", 0.4288, 0.9647, 0.9278], ["Y", 0.1663, 0.3294, 0.9177], ["O", 0.0854, 0.0229, 0.7135], ["La", 0.3736, 0.0222, 0.794], ["O", 0.9985, 0.9499, 0.8913], ["O", 0.2102, 0.8101, 0.618], ["O", 0.8482, 0.6661, 0.6205], ["O", 0.3336, 0.6423, 0.9625], ["Y", 0.3836, 0.8669, 0.7138], ["O", 0.6496, 0.1455, 0.7965], ["O", 0.937, 0.1834, 0.9096], ["La", 0.9668, 0.2018, 0.8615], ["O", 0.4913, 0.7551, 0.7248], ["Y", 0.808, 0.7939, 0.8702], ["O", 0.1886, 0.8302, 0.9606], ["Y", 0.8357, 0.3049, 0.936], ["O", 0.7393, 0.5365, 0.8003], ["O", 0.266, 0.5297, 0.7623], ["O", 0.2469, 0.3098, 0.7335], ["Y", 0.9361, 0.5372, 0.8835], ["O", 0.4972, 0.0832, 0.7314], ["La", 0.2384, 0.0315, 0.868], ["O", 0.5391, 0.4, 0.7235], ["O", 0.6707, 0.9365, 0.7667], ["O", 0.9655, 0.9744, 0.6182], ["O", 0.8592, 0.7226, 0.7418], ["O", 0.189, 0.3064, 0.96], ["Y", 0.026, 0.6589, 0.6444], ["O", 0.4185, 0.9662, 0.8708], ["Y", 0.3388, 0.995, 0.6467], ["Y", 0.8109, 0.9874, 0.9338], ["O", 0.5303, 0.5015, 0.9616], ["O", 0.6939, 0.3521, 0.9618], ["O", 0.4555, 0.2374, 0.859], ["O", 0.1064, 0.226, 0.6693], ["O", 0.2031, 0.3878, 0.6211], ["Y", 0.4117, 0.4039, 0.8638], ["O", 0.06, 0.7232, 0.9095], ["O", 0.4866, 0.5302, 0.6217], ["O", 0.4757, 0.0753, 0.9661], ["O", 0.3057, 0.0701, 0.917], ["O", 0.9962, 0.4818, 0.9618], ["Y", 0.6015, 0.6218, 0.8132], ["O", 0.1756, 0.9375, 0.8213], ["O", 0.9668, 0.4771, 0.6179], ["O", 0.5253, 0.0393, 0.6209], ["La", 0.7459, 0.857, 0.7289], ["Y", 0.5015, 0.6563, 0.9352], ["Y", 0.7491, 0.9934, 0.8098], ["O", 0.3839, 0.432, 0.8172], ["La", 0.5142, 0.3218, 0.9357], ["O", 0.0244, 0.6009, 0.7975], ["Y", 0.3484, 0.1764, 0.7246], ["La", 0.2219, 0.3065, 0.7865], ["O", 0.9652, 0.1969, 0.8087], ["Y", 0.705, 0.5184, 0.7552], ["La", 0.6844, 0.0188, 0.6498]]}, "structure_after_r2scan": {"lattice_angstrom": [[9.567, 5.524, 0.0], [-9.567, 5.524, 0.0], [0.0, 0.0, 48.19]], "sites_fractional": [["Ga", 0.9925, 0.4938, 0.5815], ["Ga", 0.1702, 0.8323, 0.5827], ["Ga", 0.9988, 0.9997, 0.5821], ["Ga", 0.1693, 0.3405, 0.5844], ["Ga", 0.3314, 0.6672, 0.5742], ["Ga", 0.3277, 0.1662, 0.5841], ["Ga", 0.4987, 0.5071, 0.5839], ["Ga", 0.663, 0.8329, 0.5848], ["Ga", 0.4989, 0.0066, 0.584], ["Ga", 0.6668, 0.3355, 0.5763], ["Ga", 0.8346, 0.6713, 0.5829], ["Ga", 0.8366, 0.1645, 0.5826], ["N", 0.1611, 0.6617, 0.5679], ["N", 0.3331, 0.0032, 0.5693], ["N", 0.1663, 0.1723, 0.5696], ["N", 0.3342, 0.5016, 0.5675], ["N", 0.4985, 0.8385, 0.5694], ["N", 0.4978, 0.3362, 0.5704], ["N", 0.6664, 0.6695, 0.5696], ["N", 0.8281, 0.9952, 0.5688], ["N", 0.6689, 0.1686, 0.569], ["N", 0.8309, 0.5034, 0.5678], ["N", 0.0039, 0.8327, 0.5689], ["N", 0.0006, 0.3322, 0.5687], ["Ga", 0.1641, 0.6663, 0.5275], ["Ga", 0.3332, 0.0007, 0.529], ["Ga", 0.1663, 0.1676, 0.5293], ["Ga", 0.333, 0.4977, 0.5275], ["Ga", 0.5027, 0.8364, 0.5282], ["Ga", 0.4978, 0.3335, 0.5287], ["Ga", 0.6669, 0.6675, 0.5292], ["Ga", 0.8327, 0.9988, 0.5289], ["Ga", 0.6675, 0.1656, 0.5282], ["Ga", 0.8341, 0.5021, 0.5276], ["Ga", 0.0005, 0.8334, 0.5288], ["Ga", 0.0006, 0.3327, 0.5287], ["N", 0.0, 0.5, 0.515], ["N", 0.1667, 0.8333, 0.515], ["N", 0.0, 0.0, 0.515], ["N", 0.1667, 0.3333, 0.515], ["N", 0.3333, 0.6667, 0.515], ["N", 0.3333, 0.1667, 0.515], ["N", 0.5, 0.5, 0.515], ["N", 0.6667, 0.8333, 0.515], ["N", 0.5, 0.0, 0.515], ["N", 0.6667, 0.3333, 0.515], ["N", 0.8333, 0.6667, 0.515], ["N", 0.8333, 0.1667, 0.515], ["Ga", 0.0, 0.5, 0.4744], ["Ga", 0.1667, 0.8333, 0.4744], ["Ga", 0.0, 0.0, 0.4744], ["Ga", 0.1667, 0.3333, 0.4744], ["Ga", 0.3333, 0.6667, 0.4744], ["Ga", 0.3333, 0.1667, 0.4744], ["Ga", 0.5, 0.5, 0.4744], ["Ga", 0.6667, 0.8333, 0.4744], ["Ga", 0.5, 0.0, 0.4744], ["Ga", 0.6667, 0.3333, 0.4744], ["Ga", 0.8333, 0.6667, 0.4744], ["Ga", 0.8333, 0.1667, 0.4744], ["N", 0.1667, 0.6667, 0.4612], ["N", 0.3333, 1.0, 0.4612], ["N", 0.1667, 0.1667, 0.4612], ["N", 0.3333, 0.5, 0.4612], ["N", 0.5, 0.8333, 0.4612], ["N", 0.5, 0.3333, 0.4612], ["N", 0.6667, 0.6667, 0.4612], ["N", 0.8333, 1.0, 0.4612], ["N", 0.6667, 0.1667, 0.4612], ["N", 0.8333, 0.5, 0.4612], ["N", 0.0, 0.8333, 0.4612], ["N", 1.0, 0.3333, 0.4612], ["Ga", 0.1667, 0.6667, 0.4205], ["Ga", 0.3333, 1.0, 0.4205], ["Ga", 0.1667, 0.1667, 0.4205], ["Ga", 0.3333, 0.5, 0.4205], ["Ga", 0.5, 0.8333, 0.4205], ["Ga", 0.5, 0.3333, 0.4205], ["Ga", 0.6667, 0.6667, 0.4205], ["Ga", 0.8333, 1.0, 0.4205], ["Ga", 0.6667, 0.1667, 0.4205], ["Ga", 0.8333, 0.5, 0.4205], ["Ga", 0.0, 0.8333, 0.4205], ["Ga", 1.0, 0.3333, 0.4205], ["N", 0.0, 0.5, 0.4073], ["N", 0.1667, 0.8333, 0.4073], ["N", 0.0, 0.0, 0.4073], ["N", 0.1667, 0.3333, 0.4073], ["N", 0.3333, 0.6667, 0.4073], ["N", 0.3333, 0.1667, 0.4073], ["N", 0.5, 0.5, 0.4073], ["N", 0.6667, 0.8333, 0.4073], ["N", 0.5, 0.0, 0.4073], ["N", 0.6667, 0.3333, 0.4073], ["N", 0.8333, 0.6667, 0.4073], ["N", 0.8333, 0.1667, 0.4073], ["Ga", 0.0, 0.5, 0.3666], ["Ga", 0.1667, 0.8333, 0.3666], ["Ga", 0.0, 0.0, 0.3666], ["Ga", 0.1667, 0.3333, 0.3666], ["Ga", 0.3333, 0.6667, 0.3666], ["Ga", 0.3333, 0.1667, 0.3666], ["Ga", 0.5, 0.5, 0.3666], ["Ga", 0.6667, 0.8333, 0.3666], ["Ga", 0.5, 0.0, 0.3666], ["Ga", 0.6667, 0.3333, 0.3666], ["Ga", 0.8333, 0.6667, 0.3666], ["Ga", 0.8333, 0.1667, 0.3666], ["N", 0.1667, 0.6667, 0.3534], ["N", 0.3333, 1.0, 0.3534], ["N", 0.1667, 0.1667, 0.3534], ["N", 0.3333, 0.5, 0.3534], ["N", 0.5, 0.8333, 0.3534], ["N", 0.5, 0.3333, 0.3534], ["N", 0.6667, 0.6667, 0.3534], ["N", 0.8333, 1.0, 0.3534], ["N", 0.6667, 0.1667, 0.3534], ["N", 0.8333, 0.5, 0.3534], ["N", 0.0, 0.8333, 0.3534], ["N", 1.0, 0.3333, 0.3534], ["H", 0.3333, 1.0, 0.3322], ["H", 0.1667, 0.1667, 0.3322], ["H", 0.3333, 0.5, 0.3322], ["H", 0.5, 0.8333, 0.3322], ["H", 0.6667, 0.6667, 0.3322], ["H", 0.6667, 0.1667, 0.3322], ["H", 0.8333, 0.5, 0.3322], ["H", 0.0, 0.8333, 0.3322], ["H", 1.0, 0.3333, 0.3322], ["Ga", 0.0022, 0.4943, 0.9994], ["Ga", 0.1715, 0.8298, 0.9997], ["Ga", 0.9989, 0.998, 0.9987], ["Ga", 0.1715, 0.3281, 0.997], ["Ga", 0.3336, 0.6633, 0.9999], ["Ga", 0.3441, 0.16, 0.0], ["Ga", 0.5026, 0.501, 0.9985], ["Ga", 0.6673, 0.8383, 0.9996], ["Ga", 0.4984, 0.009, 0.0046], ["Ga", 0.6675, 0.3342, 0.9992], ["Ga", 0.8329, 0.6646, 0.0067], ["Ga", 0.8335, 0.1645, 0.0003], ["N", 0.1664, 0.6625, 0.0133], ["N", 0.3277, 0.9922, 0.0162], ["N", 0.1722, 0.1603, 0.0116], ["N", 0.3353, 0.4972, 0.0127], ["N", 0.4989, 0.8373, 0.013], ["N", 0.5023, 0.3352, 0.0132], ["N", 0.6675, 0.6696, 0.0134], ["N", 0.8356, 0.9993, 0.0137], ["N", 0.6689, 0.1703, 0.0142], ["N", 0.8368, 0.4993, 0.0137], ["N", 0.0032, 0.8319, 0.0125], ["N", 0.0044, 0.3289, 0.0128], ["Ga", 0.1667, 0.6661, 0.0535], ["Ga", 0.332, 0.9992, 0.0555], ["Ga", 0.1677, 0.1665, 0.0526], ["Ga", 0.3329, 0.4987, 0.0531], ["Ga", 0.4993, 0.8333, 0.0538], ["Ga", 0.5002, 0.334, 0.0534], ["Ga", 0.6647, 0.6668, 0.0542], ["Ga", 0.8337, 0.0001, 0.0537], ["Ga", 0.6679, 0.168, 0.0544], ["Ga", 0.8341, 0.4982, 0.0544], ["Ga", 0.0025, 0.8353, 0.054], ["Ga", 0.0015, 0.3327, 0.0531], ["N", 0.0, 0.5, 0.0672], ["N", 0.1667, 0.8333, 0.0672], ["N", 0.0, 0.0, 0.0672], ["N", 0.1667, 0.3333, 0.0672], ["N", 0.3333, 0.6667, 0.0672], ["N", 0.3333, 0.1667, 0.0672], ["N", 0.5, 0.5, 0.0672], ["N", 0.6667, 0.8333, 0.0672], ["N", 0.5, 0.0, 0.0672], ["N", 0.6667, 0.3333, 0.0672], ["N", 0.8333, 0.6667, 0.0672], ["N", 0.8333, 0.1667, 0.0672], ["Ga", 0.0, 0.5, 0.1078], ["Ga", 0.1667, 0.8333, 0.1078], ["Ga", 0.0, 0.0, 0.1078], ["Ga", 0.1667, 0.3333, 0.1078], ["Ga", 0.3333, 0.6667, 0.1078], ["Ga", 0.3333, 0.1667, 0.1078], ["Ga", 0.5, 0.5, 0.1078], ["Ga", 0.6667, 0.8333, 0.1078], ["Ga", 0.5, 0.0, 0.1078], ["Ga", 0.6667, 0.3333, 0.1078], ["Ga", 0.8333, 0.6667, 0.1078], ["Ga", 0.8333, 0.1667, 0.1078], ["N", 0.1667, 0.6667, 0.1211], ["N", 0.3333, 1.0, 0.1211], ["N", 0.1667, 0.1667, 0.1211], ["N", 0.3333, 0.5, 0.1211], ["N", 0.5, 0.8333, 0.1211], ["N", 0.5, 0.3333, 0.1211], ["N", 0.6667, 0.6667, 0.1211], ["N", 0.8333, 1.0, 0.1211], ["N", 0.6667, 0.1667, 0.1211], ["N", 0.8333, 0.5, 0.1211], ["N", 0.0, 0.8333, 0.1211], ["N", 1.0, 0.3333, 0.1211], ["Ga", 0.1667, 0.6667, 0.1617], ["Ga", 0.3333, 1.0, 0.1617], ["Ga", 0.1667, 0.1667, 0.1617], ["Ga", 0.3333, 0.5, 0.1617], ["Ga", 0.5, 0.8333, 0.1617], ["Ga", 0.5, 0.3333, 0.1617], ["Ga", 0.6667, 0.6667, 0.1617], ["Ga", 0.8333, 1.0, 0.1617], ["Ga", 0.6667, 0.1667, 0.1617], ["Ga", 0.8333, 0.5, 0.1617], ["Ga", 0.0, 0.8333, 0.1617], ["Ga", 1.0, 0.3333, 0.1617], ["N", 0.0, 0.5, 0.175], ["N", 0.1667, 0.8333, 0.175], ["N", 0.0, 0.0, 0.175], ["N", 0.1667, 0.3333, 0.175], ["N", 0.3333, 0.6667, 0.175], ["N", 0.3333, 0.1667, 0.175], ["N", 0.5, 0.5, 0.175], ["N", 0.6667, 0.8333, 0.175], ["N", 0.5, 0.0, 0.175], ["N", 0.6667, 0.3333, 0.175], ["N", 0.8333, 0.6667, 0.175], ["N", 0.8333, 0.1667, 0.175], ["Ga", 0.0, 0.5, 0.2156], ["Ga", 0.1667, 0.8333, 0.2156], ["Ga", 0.0, 0.0, 0.2156], ["Ga", 0.1667, 0.3333, 0.2156], ["Ga", 0.3333, 0.6667, 0.2156], ["Ga", 0.3333, 0.1667, 0.2156], ["Ga", 0.5, 0.5, 0.2156], ["Ga", 0.6667, 0.8333, 0.2156], ["Ga", 0.5, 0.0, 0.2156], ["Ga", 0.6667, 0.3333, 0.2156], ["Ga", 0.8333, 0.6667, 0.2156], ["Ga", 0.8333, 0.1667, 0.2156], ["N", 0.1667, 0.6667, 0.2289], ["N", 0.3333, 1.0, 0.2289], ["N", 0.1667, 0.1667, 0.2289], ["N", 0.3333, 0.5, 0.2289], ["N", 0.5, 0.8333, 0.2289], ["N", 0.5, 0.3333, 0.2289], ["N", 0.6667, 0.6667, 0.2289], ["N", 0.8333, 1.0, 0.2289], ["N", 0.6667, 0.1667, 0.2289], ["N", 0.8333, 0.5, 0.2289], ["N", 0.0, 0.8333, 0.2289], ["N", 1.0, 0.3333, 0.2289], ["H", 0.3333, 1.0, 0.25], ["H", 0.1667, 0.1667, 0.25], ["H", 0.3333, 0.5, 0.25], ["H", 0.5, 0.8333, 0.25], ["H", 0.6667, 0.6667, 0.25], ["H", 0.6667, 0.1667, 0.25], ["H", 0.8333, 0.5, 0.25], ["H", 0.0, 0.8333, 0.25], ["H", 1.0, 0.3333, 0.25], ["Y", 0.3541, 0.3381, 0.6504], ["O", 0.4157, 0.8639, 0.6703], ["O", 0.6515, 0.8431, 0.9624], ["O", 0.3683, 0.1639, 0.6814], ["O", 0.8531, 0.3664, 0.8555], ["O", 0.6724, 0.8308, 0.9054], ["O", 0.8675, 0.6051, 0.6814], ["Y", 0.97, 0.768, 0.8162], ["Y", 0.3343, 0.6455, 0.6504], ["Y", 0.7115, 0.1634, 0.7521], ["La", 0.1173, 0.6144, 0.7586], ["O", 0.0707, 0.48, 0.9038], ["Y", 0.9968, 0.3392, 0.6453], ["O", 0.5338, 0.8019, 0.8163], ["O", 0.3585, 0.1849, 0.7745], ["O", 0.3806, 0.7876, 0.9118], ["O", 0.8452, 0.1556, 0.62], ["Y", 0.4727, 0.7526, 0.7726], ["O", 0.5822, 0.4357, 0.6585], ["Y", 0.1631, 0.6485, 0.9357], ["Y", 0.4279, 0.5296, 0.7235], ["O", 0.7745, 0.8628, 0.6753], ["O", 0.1712, 0.763, 0.7216], ["O", 0.8265, 0.402, 0.757], ["La", 0.6935, 0.3701, 0.6854], ["O", 0.8634, 0.1357, 0.729], ["O", 0.3871, 0.4773, 0.9104], ["La", 0.8476, 0.3898, 0.8076], ["O", 0.6257, 0.8148, 0.6224], ["O", 0.734, 0.4137, 0.9052], ["O", 0.742, 0.0119, 0.8574], ["O", 0.9144, 0.7112, 0.8582], ["O", 0.3236, 0.1663, 0.6219], ["O", 0.1857, 0.2683, 0.8738], ["O", 0.8189, 0.8477, 0.8215], ["O", 0.6097, 0.1281, 0.9161], ["O", 0.5544, 0.5982, 0.7681], ["Y", 0.0795, 0.9085, 0.9319], ["Y", 0.6711, 0.6571, 0.6469], ["La", 0.6185, 0.2072, 0.8724], ["O", 0.1041, 0.8762, 0.6663], ["O", 0.9674, 0.9654, 0.9612], ["Y", 0.005, 0.7876, 0.7067], ["O", 0.5836, 0.6533, 0.86], ["La", 0.5049, 0.8365, 0.868], ["O", 0.3358, 0.8385, 0.7684], ["O", 0.1289, 0.5597, 0.6629], ["O", 0.3963, 0.5362, 0.6784], ["O", 0.8051, 0.1484, 0.9633], ["Y", 0.066, 0.213, 0.7123], ["Y", 0.9985, 0.9977, 0.66], ["O", 0.7971, 0.2431, 0.6713], ["Y", 0.4199, 0.9791, 0.9359], ["Y", 0.1578, 0.3421, 0.9188], ["O", 0.019, 0.0015, 0.7111], ["La", 0.385, 0.017, 0.8013], ["O", 0.9946, 0.9713, 0.8957], ["O", 0.2025, 0.8069, 0.6191], ["O", 0.8324, 0.6642, 0.6208], ["O", 0.3338, 0.6595, 0.9623], ["Y", 0.3951, 0.8755, 0.7152], ["O", 0.651, 0.1543, 0.7981], ["O", 0.9243, 0.1988, 0.9111], ["La", 0.9614, 0.2273, 0.8625], ["O", 0.5041, 0.7624, 0.7251], ["Y", 0.8059, 0.8308, 0.8704], ["O", 0.2004, 0.843, 0.9616], ["Y", 0.8314, 0.317, 0.9358], ["O", 0.7539, 0.5568, 0.8029], ["O", 0.2751, 0.5362, 0.7601], ["O", 0.2651, 0.3091, 0.7336], ["Y", 0.925, 0.5554, 0.8841], ["O", 0.5244, 0.0983, 0.7276], ["La", 0.2258, 0.0625, 0.8688], ["O", 0.5567, 0.4149, 0.7244], ["O", 0.6815, 0.9498, 0.7667], ["O", 0.9922, 0.9832, 0.6185], ["O", 0.8553, 0.7331, 0.7416], ["O", 0.1827, 0.3048, 0.9601], ["Y", 0.0108, 0.6608, 0.6441], ["O", 0.434, 0.0023, 0.8522], ["Y", 0.3249, 0.9979, 0.6476], ["Y", 0.82, 0.9988, 0.9347], ["O", 0.5313, 0.5177, 0.9609], ["O", 0.6955, 0.363, 0.9623], ["O", 0.4529, 0.2731, 0.8751], ["O", 0.0987, 0.2263, 0.6689], ["O", 0.194, 0.393, 0.6211], ["Y", 0.4078, 0.4346, 0.867], ["O", 0.0222, 0.7092, 0.9162], ["O", 0.4782, 0.527, 0.6208], ["O", 0.4356, 0.1296, 0.9694], ["O", 0.2888, 0.0392, 0.9142], ["O", 0.0033, 0.4827, 0.9618], ["Y", 0.6114, 0.6359, 0.8153], ["O", 0.1707, 0.9656, 0.8236], ["O", 0.9537, 0.4751, 0.618], ["O", 0.5114, 0.0343, 0.6214], ["La", 0.7717, 0.8895, 0.7266], ["Y", 0.5016, 0.6771, 0.9351], ["Y", 0.749, 0.0061, 0.8104], ["O", 0.3991, 0.4413, 0.8208], ["La", 0.523, 0.3411, 0.9336], ["O", 0.0412, 0.6233, 0.8012], ["Y", 0.3881, 0.1984, 0.7268], ["La", 0.2681, 0.3271, 0.7849], ["O", 0.9432, 0.2234, 0.8129], ["Y", 0.7136, 0.5323, 0.7576], ["La", 0.6695, 0.012, 0.6504]]}, "definitions": "The barrier for holes is the channel's valence edge less the insulator's, and that for electrons is the insulator's conduction edge less the channel's. By our own rule, the glass's valence edge passes over one filled level for every 20 anions, which in oxides usually puts it 0.2 to 0.7 eV under the highest, and with nitrogen can put it further. Its conduction edge passes over up to as many empty levels that are spread over fewer than ten atoms.", "run_times": ["r²SCAN and HSE06 on the channel's crystal (4 atoms): 11 s on 16 vCPUs (Intel Xeon).", "melt, quench and vibrations of the glass with PET-MAD, 6 runs (100 atoms): 832 to 2,597 s each on 4 vCPUs (AMD EPYC, Intel Xeon).", "r²SCAN relaxation of the glass in the DFT code, 6 runs (100 atoms): 227 to 1,230 s each on 16 vCPUs (AMD EPYC, Intel Xeon).", "levels of the glass in the DFT code, once with HSE06 and twice with dielectric-dependent PBE0, 6 runs (100 atoms): 257 to 432 s each on 16 vCPUs (AMD EPYC, Intel Xeon).", "melt and quench of the insulator on the channel with PET-MAD, 10 runs (277 atoms): 677 to 1,670 s each on 16 vCPUs (AMD EPYC, Intel Xeon).", "r²SCAN relaxation of the stack in the DFT code, 10 runs (367 atoms): 341 to 1,315 s each on 16 vCPUs (Intel Xeon)."]}